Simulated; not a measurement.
{"title": "CH₃F breaking the Si–O back bond of (*O)₂SiF₂, on amorphous SiO₂ with 4.1 F per nm², at site 2", "sort": "cleavage of a back bond", "process": "chemical etching, by neutral molecules or atoms in a vacuum, with no ions, light or solvent", "equation": "(*O)₂SiF₂ + CH₃F(g) → (*O)SiF₃ + *OCH₃", "notation": "A star marks an atom that is bound to the rest of the solid, a dot a dangling bond, and (g) one molecule or atom in the gas.", "surface": "amorphous SiO₂ with 4.1 F per nm². The values are those of this slab's site 2 alone, and a glass's other sites can differ widely, even with the same formula.", "molecules": ["CH₃F, fluoromethane"], "series": [{"series": "A molecule breaks one of a surface atom's bonds (the proton's relay: none; the surface: amorphous SiO₂ with 4.1 F per nm²; the site: 2; the bond: to *O (a back bond); the atom's end groups: F₂; the atom's bonds to the solid: 2)", "what_changes": "the etchant", "here": "CH₃F"}, {"series": "A molecule breaks one of a surface atom's bonds (the etchant: CH₃F; the proton's relay: none; the atom's end groups: F₂; the atom's bonds to the solid: 2; the kind of bond: one to the solid)", "what_changes": "the surface and its site", "here": "amorphous SiO₂ with 4.1 F per nm²; site 2; (*O)₂SiF₂; bond to *O (a back bond)"}, {"series": "A molecule breaks one of a surface atom's bonds (the etchant: CH₃F; the proton's relay: none; the surface: amorphous SiO₂ with 4.1 F per nm²; the site: 2; the atom's end groups at first: F₂; the kind of bond: one to the solid; the earlier steps' gas: HF)", "what_changes": "the number of earlier steps on that atom", "here": "0, (*O)₂SiF₂, bond to *O (a back bond)"}], "method": {"slab": "The slab was cut from a glass that the learned potential PET-MAD-S 1.6 quenched from the melt, and that r²SCAN+rVV10 relaxed to zero stress. Its lower part is held, and the cut bonds there are capped with H or OH. That potential chose which silanols to condense, and annealed the top, and r²SCAN+rVV10 then chose among several forms. F took the place of every silanol's OH, and one Si bears two. For this record DFT relaxed all but the 34 held atoms of the slab's 95 (Si₂₉H₆O₅₄F₆), in a periodic cell of 12.05 by 12.04 Å at 91° (1.45 nm²) that is 25 Å high. The cell's sides and the held atoms' places were set beforehand, with our DFT code, another plane-wave PAW code.", "dft": "Plane-wave PAW DFT in VASP 6.6.1, with a cutoff of 500 eV, the Γ point alone, Gaussian smearing of 0.01 eV and a dipole correction. Each gas is one molecule in a box, at the same cutoff. The PAW datasets are VASP's C_GW_new, F_GW_new, H_GW, O_GW_new and Si, whose projectors are applied in real space on slabs. Structures were converged on r²SCAN+rVV10's own forces, to 0.03 eV/Å unless a doubt says otherwise, by our optimiser, in which a learned potential only chooses the next point. Each energy is then a single point from a fresh start, with its total moment held at a whole number. Where a closed shell on a slab had orbitals that polarise easily, or a narrow gap, a start with opposed moments was tried too, and a triplet if that won, if the gap was narrow or, in r²SCAN+rVV10, if one atom had filled and empty levels close together. A molecule with a small gap was tried at other total moments. Other methods began from r²SCAN+rVV10's moments, and on a slab kept an open shell's total. The lowest state is given, and that search can miss a lower one. The values in HSE06-D3(BJ), rev-vdW-DF2 and RPBE are such single points on r²SCAN+rVV10's structures, and not those methods' own minima or saddles. RPBE has no dispersion term, so can put a state that dispersion binds, as it does a large adsorbed molecule, far too high. Short launches in RPBE start each run, seed its spins, and print the charges of r²SCAN+rVV10's orbitals, which they then hold still. Their energies and forces, of which VASP can warn, aren't used. HSE06's exact exchange is on VASP's coarser grid (PRECFOCK = Fast), which by an estimate puts about 1% of such cases off by 0.02 to 0.05 eV, or over 10% of a small value.", "search": "Paths were searched with the potential PET-MAD (PET-MAD-S 1.6, learned from r²SCAN without spin), with D3(BJ) added. From 2 choices of reacting atoms it relaxed 107 poses with the bonds half made, tried to climb from 14 of them to saddles, and drove the bonds from 10 other starts, and found 11 paths, repeats included. 3 of the lowest paths were then tried in DFT. The record gives one that runs downhill from the gas if there is one, and otherwise the lowest, preferring those without side reactions. Each saddle has a negative curvature in DFT, and was followed down on both sides. A lower path, or another reaction altogether, may exist. Any barrier between the gas and the path's start wasn't searched for in DFT. Beside those counts, a second search from 29 new starts, with another learned potential, offered DFT no further path. The lowest product was also sought by a second search, from new starts.", "clusters": "A value “on a cluster” is the slab's in HSE06-D3(BJ), plus the named method's less HSE06-D3(BJ)'s on CH7F3O2Si2, which is cut from each structure around the reacting atoms, with H on its 4 cut bonds. A gas is its own cluster. Those runs are PySCF's, all-electron and scalar-relativistic (X2C), with density fitting and no counterpoise correction. The functionals are in x2c-TZVPPall with added diffuse functions, and the VV10 and rVV10 terms are evaluated on densities that were converged without them. CCSD(T) is on restricted Hartree–Fock orbitals in x2c-TZVPPall, with a frozen core, and without the empty natural orbitals that MP2 and HSE06 hardly fill. MP2 adds those orbitals and the step to x2c-QZVPPall with diffuse functions, without extrapolating. Whatever the cluster leaves out, such as most of a molecule's binding by dispersion, stays the hybrid's. As a test of the cut, the change from r²SCAN+rVV10 to HSE06-D3(BJ) in the barrier differs by 0.06 eV between cluster and slab, or 3% of that value. In six steps of deposition, ωB97M-V's values on a cluster lay a mean 0.07 eV (6%) from its values on the whole slab in our DFT code, mostly binding more, and 0.19 eV (25%) for one adsorption.", "zero_point_terms": "They are harmonic, from the vibrations of 11 atoms at and around the reacting bonds, with all the others held. DFT's are from central differences of 0.03 Å, which soften the turning of an X–H, so that a free H₂'s or HF's reads up to about 200i cm⁻¹. "}, "known_errors": ["Where 17 saddles from the same search were set against experiments, mostly for small molecules on silicon and metals, r²SCAN+rVV10's energy from the gas was off by 0.38 eV on average (70% of their mean size), and too low in 16. Against seven measured activation energies of eliminations from silanes, halodisilanes and germanes in the gas, r²SCAN+rVV10 with zero-point terms was off by 0.18 eV on average (8%), and missed our mark on the changes between like reactions (0.28 eV off, or about 100% of their mean size). On those molecules ωB97M-V (7%) and CCSD(T) (5%) met our marks. The highest step of one atom's removal didn't predict the measured activation energies of eight whole etches of Si and SiO₂, and missed our mark. Three of those, all by halogens or their atoms, had a stage for which no path to a stable product was found, and the other five were off by 0.8 eV on average (about 80%). These checks, and any counts of repeated searches, are from calculations in our DFT code, another code. The quickest 26 of 28 steps that were searched afresh in both codes had the same sort of outcome, though in one a search found only a part of the path. Their r²SCAN+rVV10 barriers and other energies differed by a mean 0.018 eV (under 2%), and by at most 0.05 eV but for two reaction energies (0.13 and 0.28 eV), whose searches probably found different products. The other 2 weren't compared.", "In a random 44 steps with a whole barrier, a harder search from another seed moved that by a mean 0.04 eV (3%), and lowered no highest saddle by over 0.05 eV, but in two it found only a barrier 0.3 or 0.5 eV (5 or 48%) higher. Of eight with a partial or stray path, it lowered one by 1.05 eV (75% of those barriers' mean). Of 11 with no barrier, it gave a saddle in one. ", "Energies are electronic ones, extrapolated to no smearing, with no zero-point, thermal or entropy terms and no spin–orbit coupling. They hold for this slab and coverage, and the slab's size wasn't varied for this case."], "reacting_bonds": {"mechanism_searched": "The reacting Si atom gains F, and the O atom from which it parts gains CH₃.", "site_and_mechanism": "directly", "bonds_to_form": ["Si72–F100", "O70–C96"], "bonds_to_break": ["F100–C96", "Si72–O70"]}, "outcome": "One saddle was found on the path.", "values": [{"quantity": "barrier", "definition": "The energy of the saddle less that of the adsorbed complex. The path itself starts 0.13 eV above the latter, and no barrier between those two was calculated.", "eV": {"r²SCAN+rVV10": 2.36, "CCSD(T) on a cluster": 2.66, "HSE06-D3(BJ)": 2.62, "rev-vdW-DF2": 2.29, "RPBE": 2.54, "ωB97M-V on a cluster": 2.52}, "agreement": "The slab's 3 methods with dispersion span 0.33 eV, or 14% of r²SCAN+rVV10's value.", "zero_point_term_to_add_eV": {"r²SCAN+rVV10": -0.03}}, {"quantity": "saddle's energy from the gas", "definition": "The energy of the saddle less that of the reactants apart. It's negative where the saddle lies below the gas's level.", "eV": {"r²SCAN+rVV10": 2.02, "CCSD(T) on a cluster": 2.38, "HSE06-D3(BJ)": 2.33, "rev-vdW-DF2": 2.0, "RPBE": 2.8, "ωB97M-V on a cluster": 2.22}, "agreement": "The slab's 3 methods with dispersion agree on the sign, and span 0.33 eV, or 16% of r²SCAN+rVV10's value. RPBE, without dispersion, has the same sign as r²SCAN+rVV10.", "zero_point_term_to_add_eV": {"r²SCAN+rVV10": -0.01}}, {"quantity": "reverse barrier", "definition": "The energy of the saddle less that of the path's end.", "eV": {"r²SCAN+rVV10": 2.34, "CCSD(T) on a cluster": 2.68, "HSE06-D3(BJ)": 2.58, "rev-vdW-DF2": 2.23, "RPBE": 2.43, "ωB97M-V on a cluster": 2.51}, "agreement": "The slab's 3 methods with dispersion span 0.35 eV, or 15% of r²SCAN+rVV10's value.", "zero_point_term_to_add_eV": {"r²SCAN+rVV10": -0.08}}, {"quantity": "largest rise", "definition": "Each method's own largest rise from one state to a later one, between the reactants and the products, among the states that it calculated. In r²SCAN+rVV10 it's from the adsorbed complex to the saddle.", "eV": {"r²SCAN+rVV10": 2.36, "CCSD(T) on a cluster": 2.66, "HSE06-D3(BJ)": 2.62, "rev-vdW-DF2": 2.29, "RPBE": 2.8, "ωB97M-V on a cluster": 2.52}, "agreement": "The slab's 3 methods with dispersion span 0.33 eV, or 14% of r²SCAN+rVV10's value.", "zero_point_term_to_add_eV": {"r²SCAN+rVV10": -0.03}}, {"quantity": "adsorption energy", "definition": "The energy of the adsorbed complex less that of the reactants apart. It's negative where the gas binds, before it reacts. Only places near the reacting sites were searched.", "eV": {"r²SCAN+rVV10": -0.35, "CCSD(T) on a cluster": -0.29, "HSE06-D3(BJ)": -0.3, "rev-vdW-DF2": -0.29, "RPBE": 0.26, "ωB97M-V on a cluster": -0.29}, "agreement": "The slab's 3 methods with dispersion agree on the sign, and span 0.06 eV, or 17% of r²SCAN+rVV10's value. RPBE, without dispersion, has the opposite sign to r²SCAN+rVV10.", "zero_point_term_to_add_eV": {"r²SCAN+rVV10": 0.03}}, {"quantity": "reaction energy", "definition": "The energy of the path's end less that of the reactants apart. It's negative where the step releases energy. The product is the minimum in which this path ends, and may not be the lowest.", "eV": {"r²SCAN+rVV10": -0.32, "CCSD(T) on a cluster": -0.3, "HSE06-D3(BJ)": -0.25, "rev-vdW-DF2": -0.24, "RPBE": 0.37, "ωB97M-V on a cluster": -0.29}, "agreement": "The slab's 3 methods with dispersion agree on the sign, and span 0.08 eV, or 25% of r²SCAN+rVV10's value. RPBE, without dispersion, has the opposite sign to r²SCAN+rVV10.", "zero_point_term_to_add_eV": {"r²SCAN+rVV10": 0.07}}], "rate_constants": {"about": "log₁₀ of rates in s⁻¹ over one saddle at one site, by harmonic transition-state theory. Each takes its method's energies, and r²SCAN+rVV10's quantum vibrations of the atoms that the zero-point terms cover, with those under 50 cm⁻¹ raised to that. The spread is that of the methods with dispersion. It isn't the whole error, since tunnelling, other paths, anharmonic motion and the other atoms' entropy are left out. None is given where a barrier is too low for the theory, or from a molecule that the method binds by under 3kT. They haven't been checked against measurements, and aren't rates of growth or etching.", "tables": [{"of": "From the gas over the saddle. It's for a free site and an ideal gas at 1 Torr, and holds while adsorbed molecules mostly desorb again. None is given where they would mostly fill the site.", "rates": [{"celsius": 25, "log10_per_second": {"r²SCAN+rVV10": -32.5, "CCSD(T) on a cluster": -38.6, "HSE06-D3(BJ)": -37.7, "rev-vdW-DF2": -32.2, "RPBE": -45.8, "ωB97M-V on a cluster": -36.0}, "spread_in_decades": 6.4}, {"celsius": 250, "log10_per_second": {"r²SCAN+rVV10": -17.7, "CCSD(T) on a cluster": -21.2, "HSE06-D3(BJ)": -20.7, "rev-vdW-DF2": -17.5, "RPBE": -25.3, "ωB97M-V on a cluster": -19.7}, "spread_in_decades": 3.7}, {"celsius": 600, "log10_per_second": {"r²SCAN+rVV10": -9.6, "CCSD(T) on a cluster": -11.7, "HSE06-D3(BJ)": -11.4, "rev-vdW-DF2": -9.5, "RPBE": -14.1, "ωB97M-V on a cluster": -10.8}, "spread_in_decades": 2.2}]}, {"of": "From the adsorbed complex over the saddle. The molecule can desorb instead, so this doesn't rank gases by how readily they react.", "rates": [{"celsius": 25, "log10_per_second": {"r²SCAN+rVV10": -28.3, "CCSD(T) on a cluster": -33.4, "HSE06-D3(BJ)": -32.7, "rev-vdW-DF2": -27.1, "RPBE": null, "ωB97M-V on a cluster": -30.9}, "spread_in_decades": 6.3}, {"celsius": 250, "log10_per_second": {"r²SCAN+rVV10": -11.5, "CCSD(T) on a cluster": -14.4, "HSE06-D3(BJ)": -14.0, "rev-vdW-DF2": -10.8, "RPBE": null, "ωB97M-V on a cluster": -13.0}, "spread_in_decades": 3.6}, {"celsius": 600, "log10_per_second": {"r²SCAN+rVV10": -2.5, "CCSD(T) on a cluster": -4.3, "HSE06-D3(BJ)": -4.0, "rev-vdW-DF2": -2.1, "RPBE": null, "ωB97M-V on a cluster": -3.4}, "spread_in_decades": 2.2}]}, {"of": "Backwards from the path's end over the saddle.", "rates": [{"celsius": 25, "log10_per_second": {"r²SCAN+rVV10": -26.0, "CCSD(T) on a cluster": -31.7, "HSE06-D3(BJ)": -30.0, "rev-vdW-DF2": -24.2, "RPBE": -27.6, "ωB97M-V on a cluster": -28.9}, "spread_in_decades": 7.5}, {"celsius": 250, "log10_per_second": {"r²SCAN+rVV10": -9.4, "CCSD(T) on a cluster": -12.7, "HSE06-D3(BJ)": -11.7, "rev-vdW-DF2": -8.4, "RPBE": -10.3, "ωB97M-V on a cluster": -11.1}, "spread_in_decades": 4.3}, {"celsius": 600, "log10_per_second": {"r²SCAN+rVV10": -0.6, "CCSD(T) on a cluster": -2.5, "HSE06-D3(BJ)": -1.9, "rev-vdW-DF2": 0.1, "RPBE": -1.1, "ωB97M-V on a cluster": -1.5}, "spread_in_decades": 2.6}]}]}, "notes": ["Where two minima follow each other on the path, the saddle between them wasn't located. They can differ in conformation or in bonding.", "Si72–O70 parted between intermediate 1 and the path's end, along a rough scan that rose by 0.05 eV at most and stayed below the highest saddle.", "A separate search over sites and conformers found no product of this equation alone that lies more than 0.05 eV below this path's."], "states": {"about": "All of these are r²SCAN+rVV10's, unless a key names another method. An atom's number is its place in the cell, and a bonded neighbour is any atom within about 1.3 times the sum of the covalent radii, which at a saddle can be a mere contact. Energies count from the surface before the step, with any arriving gas far away. An imaginary wavenumber is from DFT's curvature along a direction that the optimiser's model gave, so its size is roughly a lower limit. Stiff vibrations are the harmonic ones above 1300 cm⁻¹, of the atoms around the reacting bonds alone. A slab's gap and edges are those of the whole thin slab at its k-points, surface states and underside included, so they aren't the material's own. Where a molecule has no bound empty level, its LUMO is a state of its box. The dipole is the whole cell's, and is positive where its positive end is on top. Bader's charges are from VASP's smooth valence density, in basins that critic2 found, and in tests lay up to 0.23 e from those of our DFT code (about 6% of Si's, and 10% of H's). ", "in_order": [{"state": "the surface before the step", "is": "a minimum", "lengths_Å": {"Si72–O70": 1.61}, "bonded_neighbours_Å": {"O70": "Si79 1.61, Si72 1.61", "Si72": "F92 1.56, F93 1.58, O60 1.60, O70 1.61"}, "bader_charges_e": {"O70": -1.61, "Si72": 3.27}, "gap_eV": {"r²SCAN+rVV10": 6.49, "HSE06-D3(BJ)": 7.63}, "band_edges_from_the_vacuum_eV": {"r²SCAN+rVV10": {"highest_filled": -8.84, "lowest_empty": -2.35}, "HSE06-D3(BJ)": {"highest_filled": -9.82, "lowest_empty": -2.19}}, "dipole_e_Å": -0.9, "angles_deg": {"Si72–O70–Si79": 128}}, {"state": "the arriving gas", "is": "a molecule of CH₃F", "lengths_Å": {"F100–C96": 1.39}, "stiff_vibrations_per_cm": [1467, 1481, 1483, 3018, 3108, 3110], "bonded_neighbours_Å": {"C96": "H99 1.09, H97 1.09, H98 1.09, F100 1.39", "F100": "C96 1.39"}, "bader_charges_e": {"C96": 0.56, "F100": -0.67}, "homo_lumo_gap_eV": {"r²SCAN+rVV10": 8.3, "HSE06-D3(BJ)": 9.04}}, {"state": "the adsorbed complex", "is": "a minimum off the path, the lowest that was found with the gas whole, which may lie at another site", "energy_eV": -0.35, "lengths_Å": {"F100–C96": 1.4, "F100–Si41": 3.32, "H99–Si74": 3.11}, "stiff_vibrations_per_cm": [1459, 1465, 1481, 3034, 3128, 3134], "bonded_neighbours_Å": {"Si41": "O29 1.62, O40 1.63, O53 1.63, O56 1.64", "Si74": "F94 1.57, O77 1.61, O78 1.62, O63 1.63", "C96": "H97 1.09, H99 1.09, H98 1.09, F100 1.40", "H99": "C96 1.09", "F100": "C96 1.40"}, "bader_charges_e": {"Si41": 3.25, "Si74": 3.26, "C96": 0.56, "H99": 0.05, "F100": -0.68, "sum over the atoms from the gas": 0.0}, "gap_eV": {"r²SCAN+rVV10": 6.48, "HSE06-D3(BJ)": 7.63}, "dipole_e_Å": -0.77}, {"state": "the path's start", "is": "a minimum", "energy_eV": -0.21, "lengths_Å": {"Si72–F100": 2.86, "O70–C96": 3.23, "F100–C96": 1.4, "Si72–O70": 1.62}}, {"state": "the saddle", "is": "a saddle", "energy_eV": 2.02, "lengths_Å": {"Si72–F100": 1.76, "O70–C96": 2.21, "F100–C96": 2.05, "Si72–O70": 1.71}, "angles_deg": {"C96–F100–Si72": 110, "O70–Si72–F100": 81, "F100–C96–O70": 64, "Si72–O70–C96": 105}, "imaginary_wavenumber_per_cm": 446, "stiff_vibrations_per_cm": [1414, 1434, 3123, 3307, 3327], "bonded_neighbours_Å": {"O70": "Si79 1.61, Si72 1.71", "Si72": "F92 1.59, F93 1.65, F100 1.76, O60 1.65, O70 1.71", "C96": "H99 1.08, H97 1.08, H98 1.08", "F100": "Si72 1.76"}, "bader_charges_e": {"O70": -1.52, "Si72": 3.29, "C96": 0.08, "F100": -0.76, "sum over the atoms from the gas": -0.09}, "gap_eV": {"r²SCAN+rVV10": 3.55, "HSE06-D3(BJ)": 4.92}, "dipole_e_Å": -0.64}, {"state": "intermediate 1", "is": "a minimum", "energy_eV": 0.34, "lengths_Å": {"Si72–F100": 1.61, "O70–C96": 1.48, "F100–C96": 2.6, "Si72–O70": 1.78}, "other_bonds_since_the_reactants": "Si79–F93 formed"}, {"state": "the path's end", "is": "a minimum", "energy_eV": -0.32, "lengths_Å": {"Si72–F100": 1.57, "O70–C96": 1.44, "F100–C96": 2.82, "Si72–O70": 2.88}, "stiff_vibrations_per_cm": [1482, 1486, 1501, 3056, 3143, 3159], "bonded_neighbours_Å": {"O70": "C96 1.44, Si79 1.60", "Si72": "F93 1.56, F100 1.57, F92 1.57, O60 1.61", "C96": "H99 1.09, H98 1.09, H97 1.09, O70 1.44", "F100": "Si72 1.57"}, "bader_charges_e": {"O70": -1.4, "Si72": 3.28, "C96": 0.52, "F100": -0.83, "sum over the atoms from the gas": -0.21}, "gap_eV": {"r²SCAN+rVV10": 5.92, "HSE06-D3(BJ)": 6.98}, "dipole_e_Å": -0.86}]}, "structures": {"about": "Positions in Å of the reacting groups and the atoms that hold them, with the vacuum along +z. The minima and saddles are r²SCAN+rVV10's. The slab is periodic in its plane, so two bonded atoms may be printed a cell apart.", "the path's start": "O60 7.98 5.93 13.05; O70 9.71 6.65 14.98; Si72 8.58 5.60 14.49; Si79 11.31 6.47 14.90; F92 7.46 5.44 15.57; F93 9.33 4.20 14.43; C96 7.43 8.34 16.53; H97 7.56 7.42 17.10; H98 6.57 8.90 16.89; H99 8.33 8.95 16.55; F100 7.18 7.99 15.19", "the saddle": "O60 7.99 5.89 13.03; O70 9.82 6.72 15.10; Si72 8.41 5.89 14.62; Si79 11.38 6.36 14.93; F92 7.34 5.35 15.66; F93 9.27 4.49 14.54; C96 9.18 8.81 15.43; H97 10.21 8.72 15.74; H98 8.43 8.95 16.19; H99 8.97 9.22 14.45; F100 7.72 7.50 14.85", "the path's end": "O60 7.80 5.91 13.05; O70 9.72 7.26 14.83; Si72 7.30 5.73 14.56; Si79 11.19 6.63 14.86; F92 5.93 4.97 14.60; F93 8.38 4.91 15.35; C96 9.38 8.59 15.24; H97 10.28 9.16 15.49; H98 8.73 8.54 16.11; H99 8.85 9.08 14.43; F100 7.01 7.09 15.30"}, "notes_on_the_results": {"doubts": ["This is one patch of 1.5 nm² of one glass, whose sites differ from each other and from other patches'. It has strained small rings, and hollows about 5 Å deep. Its highest filled level lies at its back."]}, "run_times": ["search for the lowest product with the learned potential PET-MAD and D3(BJ) (100 atoms): 532 s on 16 vCPUs (AMD EPYC).", "search for the step's paths with the learned potential PET-MAD and D3(BJ) (100 atoms): 3,511 s on 16 vCPUs (AMD EPYC).", "starts for a second search with the learned potential PET-MAD and D3(BJ) (100 atoms): 470 s on 8 vCPUs (AMD EPYC).", "searches for saddles and their ends with a learned potential, and not DFT (100 atoms): 92 s on one shared H100.", "first guesses at the step's saddles with the learned potential PET-MAD and D3(BJ) (100 atoms): 616 s on 16 vCPUs (AMD EPYC).", "relaxations with a learned potential, and not DFT (100 atoms): 49 s on one shared H100.", "checks of the proposed structures with the learned potential PET-MAD and D3(BJ) (100 atoms): 30 s on 8 vCPUs (Intel Xeon).", "single points of a molecule or a capped cluster in HSE06-D3(BJ), ωB97M-V, r²SCAN+rVV10, in a triple-zeta basis, in PySCF, 5 runs (5 to 15 atoms): 17 to 127 s each on 8 vCPUs (AMD EPYC, Intel Xeon).", "CCSD(T) of a molecule or a capped cluster in a triple-zeta basis, with MP2 in a quadruple-zeta one, in PySCF, 2 runs (5 to 10 atoms): 13 to 128 s each on 8 vCPUs (AMD EPYC).", "CCSD(T) of a molecule or a capped cluster in a triple-zeta basis, with MP2 in a quadruple-zeta one, in PySCF, 3 runs (15 atoms): 376 to 409 s each on 16 vCPUs (AMD EPYC, Intel Xeon)."]}